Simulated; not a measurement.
{"formula": "Ti4Nb2Al3C3", "space_group": "C2/c", "property": "electric field gradients and quadrupole couplings", "method": {"name": "r²SCAN", "program": "dft", "known_error": "In our tests on 74 crystals, 83 quadrupole couplings of various elements lay typically 10% from the measured ones, and within 25% four times in five, though small ones can be far off."}, "notes": ["The gradients are for atoms at rest. Vzz is the tensor's principal value of largest size. A coupling is the size of eQVzz/h, for the isotope's tabulated quadrupole moment Q (Stone, IAEA, INDC(NDS)-0833, 2021). A site's number counts its element's sites in the structure's order."], "caution": "Some of these results are doubtful; see the notes after them.", "values": {"sites": {"Ti1": {"Vzz_1e21_V_per_m2": 1.85, "asymmetry": 0.23, "isotope": "49Ti", "quadrupole_coupling_size_MHz": 11.1, "highest_NQR_line_MHz": 2.36}, "Ti2": {"Vzz_1e21_V_per_m2": 1.85, "asymmetry": 0.22, "isotope": "49Ti", "quadrupole_coupling_size_MHz": 11.0, "highest_NQR_line_MHz": 2.35}, "Nb": {"Vzz_1e21_V_per_m2": 5.18, "asymmetry": 0.13, "isotope": "93Nb", "quadrupole_coupling_size_MHz": 40.1, "highest_NQR_line_MHz": 6.67}, "Al1": {"Vzz_1e21_V_per_m2": -4.25, "asymmetry": 0.13, "Vzz_axis": "at 37° to its shortest bond (to Ti)", "isotope": "27Al", "quadrupole_coupling_size_MHz": 15.1, "highest_NQR_line_MHz": 4.51}, "Al2": {"Vzz_1e21_V_per_m2": -4.27, "asymmetry": 0.13, "Vzz_axis": "at 37° to its shortest bond (to Ti)", "isotope": "27Al", "quadrupole_coupling_size_MHz": 15.1, "highest_NQR_line_MHz": 4.53}, "C1": {"Vzz_1e21_V_per_m2": 0.27, "asymmetry": 0.33}, "C2": {"Vzz_1e21_V_per_m2": 0.24, "asymmetry": 0.17}}}, "structure": {"cell": {"a": 9.216, "b": 5.321, "c": 14.08, "beta": 102.61}, "sites": [["Ti", "8f", 0.1117, 0.0826, 0.0848], ["Ti", "8f", 0.2213, 0.0837, 0.4152], ["Nb", "8f", 0.0542, 0.4162, 0.9114], ["Al", "4e", 0, 0.9301, 0.25], ["Al", "8f", 0.1732, 0.4101, 0.2498], ["C", "4c", 0.25, 0.25, 0], ["C", "8f", 0.084, 0.2479, 0.5]], "relaxed_in": "r²SCAN", "starting_structure": "a calculated one from the Open Quantum Materials Database"}, "ground_state": {"method": "r²SCAN", "program": "dft", "energy_above_hull_meV_per_atom": 8, "magnetic_order": "none"}, "notes_on_the_results": {"notes": ["By Löwdin's projections, Al1's p orbital along the axis of Vzz holds 1.02 electrons, and the two across it 0.68 each on average; Al2's p orbital along the axis of Vzz holds 1.02 electrons, and the two across it 0.68 each on average. These counts move charge from anions to cations, so they compare only between sites with like neighbours, and to about 0.03 electron. In our tests such counts followed large changes of a gradient, but not always those of about 10%.", "At Ti1, Ti2, Nb, C1 and C2, a coarser mesh of k-points may change the gradient by up to a quarter, or by 0.04 × 10²¹ V/m² where it is small."]}, "run_times": {"this_property": ["r²SCAN single point with electric field gradients, 2 runs (24 atoms): 16 s (288 k-points) and 46 s (576 k-points) on 16 vCPUs (AMD EPYC).", "r²SCAN single point (24 atoms, 288 k-points): 27 s on 16 vCPUs (AMD EPYC).", "Together these used 24 vCPU-minutes."]}}